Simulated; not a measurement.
{"material": "amorphous In₂Ti₂O₇ on Si", "family": "amorphous insulators on silicon, germanium and other cubic channels", "design": {"channel": "Si", "host": "Ti", "guest": "In", "share": 0.5, "nitrogen": 0}, "what": "one periodic stack of amorphous In₂Ti₂O₇ and Si(001), with two interfaces", "formula": "In22Ti22O93Si88", "method": "A stack is periodic, with two abrupt interfaces on Si(001), and has no native oxide, interlayer, hydrogen or fixed charge. The insulator has just enough extra anions to take the electrons of the faces' cut bonds. The insulator was melted and quenched between the faces by the learned potential PET-MAD, with every mass set to 25 u, under restraints that keep the channel whole, its back bonds free of anions, the anions apart and the film unpolarised. Then r²SCAN relaxed it for up to about eight steps at one k-point, with the channel's inner planes held, and lined up the two sides by the potentials at their atoms. The insulator's edges are medians over 6 cells of the glass alone, which PET-MAD quenched and r²SCAN relaxed. They are from PBE0 with 1/ε∞ of exact exchange, in one snapshot of PET-MAD's zero-point and 300 K vibrations. The channel's edges are HSE06's at r²SCAN's lattice, with the valence edge raised as spin–orbit coupling raises r²SCAN's. The code is our DFT code, but for the channel's lattice and spin–orbit shift and the glass's ε∞, which are VASP's.", "check_against_measurements": {"summary": "This method failed its check, against internal photoemission from one group on 12 channels and photoemission from seven groups on silicon. Between channels, a change in the insulator's conduction edge over the channel's valence edge was 0.68 eV off (root mean square), where 0.5 was allowed and predicting no change gives 0.70. A change of insulator was 0.69 eV off for electrons, against 0.64, and 0.87 for holes, against 0.92. Without silica, both were about twice as far off as predicting no change. Against internal photoemission, the conduction edges of insulators other than silica lay 0.5 eV too low on silicon, on average, and 0.5 eV too high on germanium. Barriers for holes were 0.7 eV too high on average, and Al₂O₃'s and HfO₂'s on silicon 0.9 to 2.3 eV too high. Nine of the alloy channels weren't compared, SiGe among them. The channel's gap, which the barrier for electrons subtracts, is unchecked, as are the density, the permittivity and the bonds.", "properties": {}}, "caveats": ["The potential feels no long-range field, and it sets where the ions near the interface end up, and so the interface's dipole. Melting eight pairs again in r²SCAN moved their mean barriers by up to 0.7 eV, and the standard errors leave that out.", "A stack has a gap if r²SCAN gives it over 0.3 eV at its one k-point. The others are averaged in, and the mean is unsound if they are the majority.", "By our own rule, a cell is partly crystallised if its cations' strongest Bragg peak is over half a perfect crystal's. Glassy ones have 0.15 to 0.4 of it, and some lie between.", "The hybrid's gaps of these glasses can miss those of real films by about 2 eV either way. Silica's is 9.9 eV against a measured 8.9 (Afanas'ev and Stesmans, 2000)."], "against_photoemission": "This very pair wasn't compared. In the check's TiO₂ on Si, the barrier for holes is 1.13 eV above one group's measured value. This design may miss by another amount.", "this_stack": {"electron_barrier_ev": null, "hole_barrier_ev": null, "r2scan_gap_at_one_k_point_ev": 0.256}, "mean_of_all_stacks": {"electron_barrier_ev": null, "hole_barrier_ev": null, "percent_with_a_gap": 40.0}, "partly_crystallised": false, "strongest_bragg_peak_of_the_cations": 0.267, "mean_atom_of_the_channel_faces": {"bonds_to_insulator_anions": 2.062, "bonds_to_insulator_cations": 0.0, "bonds_along_the_face": 0.0, "share_with_under_four_bonds": 0.0}, "largest_force_left_ev_angstrom": 0.221, "quench_ps": 14.7, "structure_from_learned_potential": {"lattice_angstrom": [[10.88, 0.0, 0.0], [0.0, 10.88, 0.0], [0.0, 0.0, 30.73]], "sites_fractional": [["Si", 0.9839, 0.9759, 0.4409], ["Si", 0.2806, 0.2688, 0.4387], ["Si", 0.998, 0.474, 0.4507], ["Si", 0.2742, 0.7796, 0.4484], ["Si", 0.4971, 0.9716, 0.4431], ["Si", 0.7756, 0.2766, 0.4484], ["Si", 0.4876, 0.4768, 0.4437], ["Si", 0.7774, 0.7745, 0.4378], ["Si", 0.129, 0.375, 0.3994], ["Si", 0.3868, 0.1181, 0.3992], ["Si", 0.1334, 0.8744, 0.3987], ["Si", 0.3772, 0.6287, 0.4034], ["Si", 0.6336, 0.3755, 0.3996], ["Si", 0.8737, 0.1271, 0.402], ["Si", 0.6289, 0.8714, 0.3945], ["Si", 0.8909, 0.621, 0.4024], ["Si", 0.0005, 0.2494, 0.3557], ["Si", 0.2525, 0.0034, 0.3543], ["Si", 0.0057, 0.7489, 0.3551], ["Si", 0.2522, 0.5053, 0.356], ["Si", 0.506, 0.2504, 0.3549], ["Si", 0.7515, 0.0053, 0.3542], ["Si", 0.4989, 0.7454, 0.3542], ["Si", 0.7558, 0.5045, 0.3559], ["Si", 0.125, 0.125, 0.3098], ["Si", 0.375, 0.375, 0.3098], ["Si", 0.125, 0.625, 0.3098], ["Si", 0.375, 0.875, 0.3098], ["Si", 0.625, 0.125, 0.3098], ["Si", 0.875, 0.375, 0.3098], ["Si", 0.625, 0.625, 0.3098], ["Si", 0.875, 0.875, 0.3098], ["Si", 0.0, 0.0, 0.2655], ["Si", 0.25, 0.25, 0.2655], ["Si", 0.0, 0.5, 0.2655], ["Si", 0.25, 0.75, 0.2655], ["Si", 0.5, 0.0, 0.2655], ["Si", 0.75, 0.25, 0.2655], ["Si", 0.5, 0.5, 0.2655], ["Si", 0.75, 0.75, 0.2655], ["Si", 0.125, 0.375, 0.2213], ["Si", 0.375, 0.125, 0.2213], ["Si", 0.125, 0.875, 0.2213], ["Si", 0.375, 0.625, 0.2213], ["Si", 0.625, 0.375, 0.2213], ["Si", 0.875, 0.125, 0.2213], ["Si", 0.625, 0.875, 0.2213], ["Si", 0.875, 0.625, 0.2213], ["Si", 0.0, 0.25, 0.177], ["Si", 0.25, 0.0, 0.177], ["Si", 0.0, 0.75, 0.177], ["Si", 0.25, 0.5, 0.177], ["Si", 0.5, 0.25, 0.177], ["Si", 0.75, 0.0, 0.177], ["Si", 0.5, 0.75, 0.177], ["Si", 0.75, 0.5, 0.177], ["Si", 0.125, 0.125, 0.1328], ["Si", 0.375, 0.375, 0.1328], ["Si", 0.125, 0.625, 0.1328], ["Si", 0.375, 0.875, 0.1328], ["Si", 0.625, 0.125, 0.1328], ["Si", 0.875, 0.375, 0.1328], ["Si", 0.625, 0.625, 0.1328], ["Si", 0.875, 0.875, 0.1328], ["Si", 0.0005, 0.9984, 0.0869], ["Si", 0.2489, 0.2523, 0.0863], ["Si", 0.9994, 0.5031, 0.0897], ["Si", 0.25, 0.7502, 0.0877], ["Si", 0.4929, 0.0056, 0.0869], ["Si", 0.754, 0.244, 0.088], ["Si", 0.4997, 0.4997, 0.088], ["Si", 0.7462, 0.754, 0.0863], ["Si", 0.1184, 0.3789, 0.0441], ["Si", 0.3719, 0.1332, 0.0384], ["Si", 0.1405, 0.8896, 0.0438], ["Si", 0.3678, 0.614, 0.0426], ["Si", 0.6362, 0.3814, 0.0464], ["Si", 0.8703, 0.1141, 0.0398], ["Si", 0.611, 0.8757, 0.0419], ["Si", 0.8828, 0.6319, 0.0446], ["Si", 0.9802, 0.2661, 0.0008], ["Si", 0.296, 0.9912, 0.9808], ["Si", 0.0285, 0.7465, 0.0034], ["Si", 0.2162, 0.52, 0.9956], ["Si", 0.5316, 0.2499, 0.9998], ["Si", 0.7102, 0.0159, 0.9939], ["Si", 0.4685, 0.7573, 0.9994], ["Si", 0.7846, 0.4818, 0.0025], ["In", 0.906, 0.5728, 0.7468], ["Ti", 0.4183, 0.5791, 0.5894], ["O", 0.7746, 0.7162, 0.8881], ["O", 0.1331, 0.0979, 0.6279], ["O", 0.3194, 0.5873, 0.6424], ["O", 0.4133, 0.0455, 0.9504], ["Ti", 0.8558, 0.9854, 0.7073], ["In", 0.6108, 0.3781, 0.5346], ["O", 0.6874, 0.4491, 0.8755], ["In", 0.9817, 0.8079, 0.8063], ["In", 0.4124, 0.2016, 0.9097], ["O", 0.0218, 0.4736, 0.8918], ["Ti", 0.3701, 0.8483, 0.7573], ["In", 0.1638, 0.3981, 0.5532], ["O", 0.7496, 0.3289, 0.6804], ["O", 0.2702, 0.6949, 0.7185], ["O", 0.8325, 0.825, 0.655], ["O", 0.0491, 0.0288, 0.485], ["O", 0.5243, 0.468, 0.6975], ["Ti", 0.3884, 0.7007, 0.861], ["O", 0.6046, 0.9145, 0.6411], ["O", 0.5454, 0.5041, 0.4908], ["Ti", 0.1038, 0.7765, 0.7133], ["Ti", 0.7017, 0.6793, 0.5359], ["In", 0.9473, 0.1817, 0.609], ["O", 0.5041, 0.9844, 0.5637], ["O", 0.2498, 0.4618, 0.9485], ["O", 0.7057, 0.7185, 0.4799], ["In", 0.8682, 0.8838, 0.9079], ["O", 0.5497, 0.2127, 0.5592], ["Ti", 0.2359, 0.2246, 0.6442], ["Ti", 0.7012, 0.7401, 0.834], ["O", 0.4521, 0.5454, 0.8762], ["Ti", 0.1462, 0.1177, 0.5206], ["O", 0.7189, 0.2443, 0.4964], ["O", 0.2036, 0.739, 0.4915], ["O", 0.9607, 0.8668, 0.7339], ["O", 0.986, 0.8081, 0.9569], ["O", 0.8834, 0.6895, 0.5529], ["In", 0.8533, 0.5396, 0.8767], ["O", 0.2215, 0.6369, 0.8836], ["Ti", 0.3925, 0.7308, 0.6725], ["O", 0.1303, 0.6438, 0.9834], ["O", 0.3702, 0.8084, 0.6129], ["O", 0.2354, 0.441, 0.8314], ["O", 0.7297, 0.6331, 0.7177], ["In", 0.5256, 0.0335, 0.6869], ["In", 0.0856, 0.1255, 0.9034], ["O", 0.3956, 0.0978, 0.6349], ["O", 0.7121, 0.9461, 0.9449], ["Ti", 0.454, 0.3253, 0.7279], ["O", 0.1112, 0.3361, 0.6487], ["In", 0.6535, 0.469, 0.6491], ["O", 0.429, 0.4771, 0.77], ["O", 0.118, 0.15, 0.724], ["O", 0.3521, 0.8499, 0.9861], ["In", 0.2098, 0.926, 0.609], ["O", 0.5522, 0.6896, 0.6483], ["O", 0.0768, 0.669, 0.7733], ["Ti", 0.1499, 0.0653, 0.7777], ["O", 0.552, 0.7855, 0.8599], ["O", 0.6513, 0.3883, 0.7657], ["O", 0.8571, 0.6354, 0.8124], ["O", 0.9092, 0.0683, 0.883], ["O", 0.879, 0.8752, 0.4566], ["Ti", 0.6913, 0.7813, 0.6784], ["O", 0.4961, 0.7206, 0.7293], ["O", 0.0677, 0.8517, 0.5716], ["O", 0.5037, 0.0578, 0.871], ["O", 0.4617, 0.9691, 0.7805], ["In", 0.8303, 0.0711, 0.8169], ["O", 0.7364, 0.5414, 0.9577], ["O", 0.1645, 0.4392, 0.7302], ["O", 0.7875, 0.8806, 0.8195], ["In", 0.1439, 0.5216, 0.6603], ["O", 0.8316, 0.1215, 0.7466], ["Ti", 0.538, 0.8448, 0.5921], ["O", 0.3861, 0.8781, 0.4596], ["O", 0.0125, 0.0104, 0.8029], ["O", 0.7942, 0.5783, 0.6294], ["In", 0.8816, 0.8702, 0.5899], ["O", 0.2077, 0.9084, 0.758], ["Ti", 0.5747, 0.5791, 0.7437], ["Ti", 0.1844, 0.4732, 0.8907], ["In", 0.2487, 0.5654, 0.7748], ["In", 0.0769, 0.6835, 0.5364], ["O", 0.2963, 0.2727, 0.5887], ["In", 0.5548, 0.435, 0.8262], ["Ti", 0.0696, 0.3054, 0.7412], ["O", 0.6152, 0.6198, 0.8014], ["O", 0.8886, 0.0711, 0.6608], ["Ti", 0.7424, 0.2768, 0.7335], ["O", 0.8412, 0.0537, 0.569], ["O", 0.5304, 0.4542, 0.5959], ["O", 0.0482, 0.2157, 0.959], ["O", 0.9107, 0.3741, 0.7458], ["O", 0.2276, 0.2259, 0.4866], ["O", 0.1123, 0.2559, 0.796], ["O", 0.3423, 0.832, 0.8944], ["In", 0.1604, 0.7995, 0.9164], ["O", 0.3054, 0.5274, 0.5531], ["O", 0.6296, 0.1413, 0.9855], ["Ti", 0.4078, 0.1323, 0.5782], ["O", 0.061, 0.2323, 0.5513], ["O", 0.8784, 0.372, 0.9879], ["O", 0.5329, 0.6854, 0.559], ["O", 0.7019, 0.8362, 0.5639], ["O", 0.4493, 0.2806, 0.8488], ["O", 0.3872, 0.2326, 0.7759], ["Ti", 0.2748, 0.2696, 0.8231], ["Ti", 0.4992, 0.1124, 0.8147], ["O", 0.7454, 0.5117, 0.544], ["O", 0.4982, 0.326, 0.9537], ["O", 0.257, 0.0947, 0.8246], ["O", 0.5865, 0.0248, 0.4792], ["O", 0.572, 0.1962, 0.7169], ["O", 0.0183, 0.6324, 0.6919], ["O", 0.6567, 0.1485, 0.8084], ["O", 0.8709, 0.3522, 0.5958], ["O", 0.0227, 0.8261, 0.8715], ["O", 0.0589, 0.5061, 0.4989], ["O", 0.3426, 0.286, 0.6886], ["O", 0.392, 0.8981, 0.697], ["O", 0.1453, 0.8393, 0.664], ["O", 0.1827, 0.9875, 0.9433], ["In", 0.677, 0.0732, 0.5347], ["O", 0.8874, 0.3743, 0.4584], ["Ti", 0.8784, 0.5134, 0.5859], ["O", 0.5236, 0.7131, 0.9522], ["In", 0.5721, 0.522, 0.9278], ["O", 0.6927, 0.9203, 0.7152], ["O", 0.2279, 0.2566, 0.888], ["O", 0.064, 0.5385, 0.5893], ["In", 0.5198, 0.9056, 0.9139], ["O", 0.2689, 0.0423, 0.5525], ["O", 0.3448, 0.722, 0.8041], ["O", 0.3815, 0.3719, 0.4525]]}, "structure_after_r2scan": {"lattice_angstrom": [[10.88, 0.0, 0.0], [0.0, 10.88, 0.0], [0.0, 0.0, 30.73]], "sites_fractional": [["Si", 0.9782, 0.9729, 0.4405], ["Si", 0.2795, 0.2715, 0.4389], ["Si", 0.9916, 0.4677, 0.4494], ["Si", 0.2659, 0.7782, 0.4468], ["Si", 0.49, 0.968, 0.4426], ["Si", 0.7667, 0.2752, 0.4485], ["Si", 0.484, 0.4795, 0.4438], ["Si", 0.7737, 0.7714, 0.4378], ["Si", 0.1267, 0.3733, 0.3991], ["Si", 0.3836, 0.1187, 0.4001], ["Si", 0.1281, 0.8752, 0.3979], ["Si", 0.3728, 0.6285, 0.4035], ["Si", 0.6288, 0.3765, 0.4], ["Si", 0.8683, 0.126, 0.4029], ["Si", 0.6252, 0.8694, 0.3949], ["Si", 0.8878, 0.6189, 0.4028], ["Si", 0.9979, 0.2467, 0.3557], ["Si", 0.2512, 0.0032, 0.3543], ["Si", 0.0029, 0.7473, 0.3548], ["Si", 0.2507, 0.5039, 0.3556], ["Si", 0.5037, 0.2495, 0.355], ["Si", 0.7492, 0.003, 0.3543], ["Si", 0.4968, 0.7435, 0.354], ["Si", 0.754, 0.5026, 0.3558], ["Si", 0.125, 0.125, 0.3098], ["Si", 0.375, 0.375, 0.3098], ["Si", 0.125, 0.625, 0.3098], ["Si", 0.375, 0.875, 0.3098], ["Si", 0.625, 0.125, 0.3098], ["Si", 0.875, 0.375, 0.3098], ["Si", 0.625, 0.625, 0.3098], ["Si", 0.875, 0.875, 0.3098], ["Si", 0.0, 0.0, 0.2655], ["Si", 0.25, 0.25, 0.2655], ["Si", 0.0, 0.5, 0.2655], ["Si", 0.25, 0.75, 0.2655], ["Si", 0.5, 0.0, 0.2655], ["Si", 0.75, 0.25, 0.2655], ["Si", 0.5, 0.5, 0.2655], ["Si", 0.75, 0.75, 0.2655], ["Si", 0.125, 0.375, 0.2213], ["Si", 0.375, 0.125, 0.2213], ["Si", 0.125, 0.875, 0.2213], ["Si", 0.375, 0.625, 0.2213], ["Si", 0.625, 0.375, 0.2213], ["Si", 0.875, 0.125, 0.2213], ["Si", 0.625, 0.875, 0.2213], ["Si", 0.875, 0.625, 0.2213], ["Si", 0.0, 0.25, 0.177], ["Si", 0.25, 0.0, 0.177], ["Si", 0.0, 0.75, 0.177], ["Si", 0.25, 0.5, 0.177], ["Si", 0.5, 0.25, 0.177], ["Si", 0.75, 0.0, 0.177], ["Si", 0.5, 0.75, 0.177], ["Si", 0.75, 0.5, 0.177], ["Si", 0.125, 0.125, 0.1328], ["Si", 0.375, 0.375, 0.1328], ["Si", 0.125, 0.625, 0.1328], ["Si", 0.375, 0.875, 0.1328], ["Si", 0.625, 0.125, 0.1328], ["Si", 0.875, 0.375, 0.1328], ["Si", 0.625, 0.625, 0.1328], ["Si", 0.875, 0.875, 0.1328], ["Si", 0.0002, 0.9992, 0.0861], ["Si", 0.2484, 0.2524, 0.0865], ["Si", 0.9994, 0.5033, 0.0898], ["Si", 0.2472, 0.7521, 0.0879], ["Si", 0.4936, 0.0047, 0.0867], ["Si", 0.7547, 0.242, 0.0883], ["Si", 0.4989, 0.4998, 0.0888], ["Si", 0.746, 0.7544, 0.0868], ["Si", 0.1172, 0.3784, 0.044], ["Si", 0.3715, 0.1328, 0.0388], ["Si", 0.138, 0.8891, 0.0416], ["Si", 0.3651, 0.6138, 0.0443], ["Si", 0.6331, 0.3778, 0.048], ["Si", 0.8697, 0.1149, 0.0384], ["Si", 0.6116, 0.8738, 0.0414], ["Si", 0.8813, 0.6326, 0.0449], ["Si", 0.9785, 0.2691, 0.0001], ["Si", 0.2902, 0.9885, 0.9842], ["Si", 0.0245, 0.7451, 0.0025], ["Si", 0.2156, 0.5213, 0.9972], ["Si", 0.5298, 0.2459, 0.0018], ["Si", 0.7083, 0.0156, 0.9937], ["Si", 0.467, 0.7533, 0.001], ["Si", 0.781, 0.4789, 0.0065], ["In", 0.8979, 0.5825, 0.7418], ["Ti", 0.3994, 0.5856, 0.5892], ["O", 0.7933, 0.6932, 0.8859], ["O", 0.1114, 0.0885, 0.6269], ["O", 0.3062, 0.5877, 0.644], ["O", 0.4062, 0.0462, 0.9504], ["Ti", 0.8488, 0.9909, 0.7102], ["In", 0.5893, 0.3739, 0.5348], ["O", 0.675, 0.436, 0.8831], ["In", 0.9855, 0.8132, 0.8055], ["In", 0.4071, 0.2016, 0.9111], ["O", 0.0176, 0.4753, 0.897], ["Ti", 0.367, 0.8483, 0.7596], ["In", 0.1573, 0.3885, 0.5488], ["O", 0.7324, 0.3347, 0.6809], ["O", 0.2682, 0.698, 0.7211], ["O", 0.8199, 0.8122, 0.6528], ["O", 0.0454, 0.0224, 0.4852], ["O", 0.512, 0.4667, 0.7004], ["Ti", 0.3944, 0.7001, 0.8624], ["O", 0.5913, 0.9116, 0.6437], ["O", 0.5428, 0.5112, 0.4914], ["Ti", 0.101, 0.7744, 0.7129], ["Ti", 0.6786, 0.6644, 0.5339], ["In", 0.93, 0.1639, 0.6054], ["O", 0.4962, 0.9845, 0.5679], ["O", 0.2538, 0.465, 0.9497], ["O", 0.6991, 0.7166, 0.4797], ["In", 0.8652, 0.8864, 0.9048], ["O", 0.5336, 0.2114, 0.5622], ["Ti", 0.2015, 0.1848, 0.6648], ["Ti", 0.7124, 0.7332, 0.8361], ["O", 0.4436, 0.5399, 0.8772], ["Ti", 0.1412, 0.115, 0.5194], ["O", 0.7031, 0.2433, 0.4962], ["O", 0.1921, 0.7368, 0.4895], ["O", 0.9605, 0.8686, 0.7312], ["O", 0.9804, 0.8017, 0.9549], ["O", 0.8777, 0.6709, 0.5509], ["In", 0.837, 0.5121, 0.9051], ["O", 0.2179, 0.6367, 0.884], ["Ti", 0.3824, 0.7301, 0.6743], ["O", 0.1283, 0.6428, 0.9835], ["O", 0.3622, 0.8013, 0.6137], ["O", 0.2212, 0.4387, 0.832], ["O", 0.7158, 0.627, 0.7152], ["In", 0.5128, 0.0366, 0.6864], ["In", 0.0897, 0.1224, 0.9046], ["O", 0.3632, 0.0964, 0.6403], ["O", 0.7104, 0.9452, 0.9443], ["Ti", 0.4443, 0.3237, 0.7302], ["O", 0.0942, 0.3206, 0.665], ["In", 0.6342, 0.4815, 0.6498], ["O", 0.4225, 0.4725, 0.7732], ["O", 0.1344, 0.1401, 0.7178], ["O", 0.3579, 0.8498, 0.9851], ["In", 0.2014, 0.919, 0.6066], ["O", 0.5441, 0.684, 0.6489], ["O", 0.0757, 0.6713, 0.7725], ["Ti", 0.1457, 0.0675, 0.7793], ["O", 0.5554, 0.7783, 0.8639], ["O", 0.6484, 0.3894, 0.7675], ["O", 0.8394, 0.6845, 0.7964], ["O", 0.9121, 0.0786, 0.8837], ["O", 0.8744, 0.872, 0.4571], ["Ti", 0.6823, 0.7824, 0.6792], ["O", 0.4913, 0.7184, 0.7309], ["O", 0.0599, 0.8328, 0.5732], ["O", 0.4976, 0.0592, 0.871], ["O", 0.4558, 0.9709, 0.7826], ["In", 0.8257, 0.078, 0.8208], ["O", 0.7251, 0.5386, 0.9613], ["O", 0.1584, 0.4501, 0.7313], ["O", 0.7781, 0.895, 0.8366], ["In", 0.1326, 0.5114, 0.6564], ["O", 0.8274, 0.1281, 0.7479], ["Ti", 0.5289, 0.8423, 0.5924], ["O", 0.3768, 0.8772, 0.459], ["O", 0.0008, 0.0149, 0.7985], ["O", 0.7955, 0.5606, 0.6308], ["In", 0.8711, 0.8481, 0.5868], ["O", 0.2052, 0.9108, 0.7611], ["Ti", 0.5676, 0.5765, 0.7466], ["Ti", 0.1802, 0.4747, 0.8932], ["In", 0.2442, 0.5678, 0.7777], ["In", 0.0716, 0.6708, 0.5345], ["O", 0.2842, 0.2741, 0.584], ["In", 0.5543, 0.4328, 0.8299], ["Ti", 0.066, 0.3174, 0.733], ["O", 0.6123, 0.6125, 0.8044], ["O", 0.8703, 0.0708, 0.6619], ["Ti", 0.7338, 0.2799, 0.7332], ["O", 0.8245, 0.0351, 0.5682], ["O", 0.5102, 0.4596, 0.5961], ["O", 0.0488, 0.223, 0.9579], ["O", 0.9104, 0.3834, 0.7423], ["O", 0.221, 0.2296, 0.4868], ["O", 0.119, 0.2538, 0.787], ["O", 0.341, 0.8305, 0.8946], ["In", 0.1579, 0.7998, 0.9165], ["O", 0.2821, 0.5381, 0.5535], ["O", 0.6275, 0.1409, 0.9842], ["Ti", 0.3832, 0.1443, 0.5826], ["O", 0.049, 0.2211, 0.5501], ["O", 0.8762, 0.3764, 0.985], ["O", 0.5109, 0.6862, 0.5569], ["O", 0.6895, 0.8124, 0.5667], ["O", 0.4418, 0.2798, 0.8496], ["O", 0.3783, 0.2229, 0.7785], ["Ti", 0.2642, 0.2717, 0.8246], ["Ti", 0.4976, 0.1159, 0.8154], ["O", 0.7263, 0.5026, 0.5469], ["O", 0.4909, 0.3248, 0.9563], ["O", 0.2298, 0.0958, 0.8306], ["O", 0.577, 0.0151, 0.4807], ["O", 0.563, 0.195, 0.7184], ["O", 0.0186, 0.634, 0.6894], ["O", 0.6543, 0.155, 0.8096], ["O", 0.8584, 0.3354, 0.5945], ["O", 0.0281, 0.8424, 0.8698], ["O", 0.056, 0.4964, 0.4978], ["O", 0.3316, 0.2852, 0.6924], ["O", 0.3871, 0.8968, 0.6995], ["O", 0.1553, 0.8402, 0.6654], ["O", 0.179, 0.9852, 0.9447], ["In", 0.6593, 0.0744, 0.5355], ["O", 0.8797, 0.3712, 0.4598], ["Ti", 0.8678, 0.4975, 0.5853], ["O", 0.5168, 0.6972, 0.9545], ["In", 0.5495, 0.5101, 0.9331], ["O", 0.6922, 0.9191, 0.7171], ["O", 0.2256, 0.2643, 0.889], ["O", 0.0534, 0.515, 0.5905], ["In", 0.5142, 0.9086, 0.9149], ["O", 0.2597, 0.0391, 0.554], ["O", 0.345, 0.7219, 0.8057], ["O", 0.3811, 0.3721, 0.4557]]}, "definitions": "The barrier for holes is the channel's valence edge less the insulator's, and that for electrons is the insulator's conduction edge less the channel's. By our own rule, the glass's valence edge passes over one filled level for every 20 anions, which in oxides usually puts it 0.2 to 0.7 eV under the highest, and with nitrogen can put it further. Its conduction edge passes over up to as many empty levels that are spread over fewer than ten atoms.", "notes_on_the_results": {"why_null": "Most of this design's stacks have no gap, so charge can cross their interfaces and pin the line-up. The mean barriers are left null, as are those of each stack with no gap."}, "run_times": ["r²SCAN and HSE06 on the channel's crystal in our DFT code (8 atoms): 26 s on 16 vCPUs (Intel Xeon).", "melt, quench and vibrations of the glass with PET-MAD, 6 runs (110 atoms): 2,303 to 4,123 s each on 4 vCPUs (AMD EPYC).", "r²SCAN relaxation of the glass in our DFT code, 6 runs (110 atoms): 194 to 642 s each on 16 vCPUs (AMD EPYC).", "levels of the glass in our DFT code, once with HSE06 and twice with dielectric-dependent PBE0, 6 runs (110 atoms): 297 to 494 s each on 16 vCPUs (AMD EPYC).", "melt and quench of the insulator on the channel with PET-MAD, 10 runs (225 atoms): 686 to 1,303 s each on 16 vCPUs (AMD EPYC, Intel Xeon).", "r²SCAN relaxation of the stack in our DFT code, 10 runs (225 atoms): 194 to 489 s each on 16 vCPUs (AMD EPYC, Intel Xeon)."]}